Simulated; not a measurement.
{"property": "segregation of a dopant, solute or vacancy to a planar fault", "host": "Cu", "host_structure": "fcc", "fault": "intrinsic stacking fault on (1 1 1)", "guest": "Cl on a site of Cu", "series": ["Guests on sites of Cu at the intrinsic stacking fault on (1 1 1) in fcc Cu"], "definition": "A segregation energy is that of the cell with the guest at a site, less that with it at the reference, 11.4 Å from the fault's middle. A negative one means that the fault binds the guest.", "method": "r²SCAN, with plane waves and PAW, in a fixed periodic cell of 132 sites, in which the faults lie 23 Å apart and the guest 8.8 Å from its images. The learned potential PET-MAD, which knows no charge, relaxed 15 starts, with the guest or its neighbours pushed off each site. r²SCAN relaxed every atom, from each ideal site, keeping each start's symmetry. The plane waves faded out smoothly about a cutoff of 450 eV, with Gaussian smearing of 0.2 eV, and energies are taken to zero width. It was relaxed on 4×4×1 k-points, and its energy is on 7×7×2. The DFT code's search for lower electronic states ran on each final structure, on the coarser mesh, and included magnetic ones. PBEsol and RPBE repeated the main sites as single points on r²SCAN's structures, at 390 and 390 eV. The structures were scaled by 0.997 for PBEsol and 1.027 for RPBE, which brings the pure host to that functional's own volume. There is no spin–orbit coupling, and no vibration or temperature. Neighbours are listed out to 3.08 Å, or to 1.22 times the nearest one's distance if that is more.", "known_errors": "No segregation energy has been checked directly. The changes that they imply in an intrinsic fault's energy missed their check against four measured alloys of Cu and Ag, with 5 to 10% of solute: all fell, as measured, but the median error was 75% (8 mJ/m²), and the three of Cu fell too far. Wider or longer cells, or denser k-meshes, moved the energies of ten substitutional solutes in nonmagnetic elemental metals by 0.005 eV (5%) on average, and at most by 0.02. Larger cells weren't tried in compounds. A search with three times the starts and no symmetry changed one of 13 cases drawn at random, none of them an interstitial, by over 0.01 eV. That was Ni in TiN, by 0.06, which can leave its site in several directions. A metal's expansion is an estimate, corrected by the finer mesh's stress and a guessed stiffness, and can differ by 0.05 Å from its relaxed structure's.", "segregation_energy_on_the_site_nearest_the_fault's_middle_eV": {"r2SCAN": -0.13, "PBEsol": -0.132, "RPBE": -0.103}, "agreement": "The methods agree on the sign. They span 0.029, or 24% of their mean size.", "sites": [{"height_ang": -1.04, "segregation_energy_eV": {"r2SCAN": -0.13, "PBEsol": -0.132, "RPBE": -0.103}, "r2SCAN": {"without_the_guest": {"stacking": "hexagonal", "neighbours_ang": "9 Cu at 2.529, 3 Cu at 2.535", "bader_charge_e": 0.0}, "neighbours_ang": "3 Cu at 2.564, 6 Cu at 2.601, 3 Cu at 2.687", "move_off_the_site_ang": 0.09, "bader_charge_e": -0.6, "segregation_on_the_coarser_mesh_eV": -0.108}}, {"height_ang": -3.1, "segregation_energy_eV": {"r2SCAN": -0.062, "PBEsol": -0.062, "RPBE": -0.047}, "r2SCAN": {"without_the_guest": {"stacking": "cubic", "neighbours_ang": "12 Cu at 2.528", "bader_charge_e": 0.0}, "neighbours_ang": "3 Cu at 2.571, 6 Cu at 2.598, 3 Cu at 2.683", "move_off_the_site_ang": 0.08, "bader_charge_e": -0.6, "segregation_on_the_coarser_mesh_eV": -0.062}}, {"height_ang": -5.17, "segregation_energy_eV": {"r2SCAN": 0.004}, "r2SCAN": {"without_the_guest": {"stacking": "cubic", "neighbours_ang": "12 Cu at 2.528", "bader_charge_e": 0.0}, "neighbours_ang": "6 Cu at 2.598, 3 Cu at 2.616, 3 Cu at 2.632", "move_off_the_site_ang": 0.01, "bader_charge_e": -0.6, "segregation_on_the_coarser_mesh_eV": -0.008}}, {"height_ang": -9.3, "segregation_energy_eV": {"r2SCAN": -0.001}, "r2SCAN": {"without_the_guest": {"stacking": "cubic", "neighbours_ang": "12 Cu at 2.528", "bader_charge_e": 0.0}, "neighbours_ang": "6 Cu at 2.598, 6 Cu at 2.624", "move_off_the_site_ang": 0.0, "bader_charge_e": -0.6, "segregation_on_the_coarser_mesh_eV": 0.004}}, {"height_ang": 11.36, "role": "the reference", "stands_at_eV": 0.0, "r2SCAN": {"without_the_guest": {"stacking": "cubic", "neighbours_ang": "12 Cu at 2.528", "bader_charge_e": 0.0}, "neighbours_ang": "6 Cu at 2.598, 6 Cu at 2.625", "move_off_the_site_ang": 0.0, "bader_charge_e": -0.61}}], "change_in_the_fault's_energy_for_each_percent_of_those_sites_mJ_per_m2": {"about": "It's an estimate for dilute guests spread at random, with no segregation. One part sums the energies on the 6 atomic planes of Cu nearest the fault, and is uncertain by about 0.9, from the reference alone. The other is from the fault's own stress, as each per cent changes the lattice by +0.251%, taken as alike along all axes.", "r2SCAN": -10.1, "its_parts": {"from_the_sites": -10.9, "from_the_lattice": 0.8}}, "relaxation_volume_at_the_reference_from_the_cell's_pressure_r2SCAN_ang3": 8.6, "clean_fault_r2SCAN": {"energy_mJ_per_m2": 50.4, "expansion_along_the_normal_ang": 0.01, "volume_for_each_site_ang3": 11.43}, "perfect_crystal_r2SCAN": {"space_group": "Fm-3m (225)", "unstrained_cell_to_which_the_indices_refer": {"a_ang": 3.576, "b_ang": 3.576, "c_ang": 3.576, "alpha": 90.0, "beta": 90.0, "gamma": 90.0}, "bulk_modulus_at_fixed_shape_and_sites_GPa": 162}, "structures_r2SCAN": {"about": "The atoms are those nearest the guest, in Å from it, with z along the fault's normal.", "cell_ang": [[7.585, -4.379, 0.0], [0.0, 8.759, 0.0], [0.0, 0.0, 22.719]], "at_a_height_of_-1.04_ang": ["Cl 0.000 0.000 0.000", "Cu 1.307 0.754 2.073", "Cu 0.000 -1.509 2.073", "Cu -1.307 0.754 2.073", "Cu 1.305 2.249 -0.089", "Cu 2.600 0.006 -0.089", "Cu -1.295 -2.254 -0.089", "Cu 1.295 -2.254 -0.089", "Cu -2.600 0.006 -0.089", "Cu -1.305 2.249 -0.089", "Cu 1.298 0.749 -2.231", "Cu 0.000 -1.498 -2.231", "Cu -1.298 0.749 -2.231", "Cu -2.534 -1.463 2.010", "Cu 2.534 -1.463 2.010", "Cu 0.000 2.926 2.010", "Cu -2.529 -1.460 -2.167", "Cu 2.529 -1.460 -2.167", "Cu 0.000 2.920 -2.167", "Cu 0.000 0.000 4.082", "Cu 1.267 -3.653 2.006", "Cu -2.530 2.924 2.006", "Cu -3.788 -2.187 -0.084", "Cu 0.000 4.374 -0.084", "Cu 3.788 -2.187 -0.084", "Cu 1.264 -3.653 -2.173", "Cu -2.531 2.922 -2.173", "Cu -1.268 -0.732 -4.242", "Cu 0.000 1.464 -4.242", "Cu 1.268 -0.732 -4.242"], "at_the_reference": ["Cl 0.000 0.000 0.000", "Cu 1.299 2.250 0.000", "Cu 2.598 0.000 0.000", "Cu -1.299 -2.250 0.000", "Cu 1.299 -2.250 0.000", "Cu -2.598 0.000 0.000", "Cu -1.299 2.250 0.000", "Cu 1.302 0.752 -2.151", "Cu -1.302 -0.752 2.151", "Cu 1.302 -0.752 2.151", "Cu 0.000 -1.504 -2.151", "Cu 0.000 1.504 2.151", "Cu -1.302 0.752 -2.151", "Cu 2.535 1.464 2.084", "Cu -2.535 -1.464 -2.084", "Cu 0.000 -2.927 2.084", "Cu 2.535 -1.464 -2.084", "Cu -2.535 1.464 2.084", "Cu 0.000 2.927 -2.084", "Cu 3.793 2.190 0.000", "Cu 0.000 4.379 0.000", "Cu 3.793 -2.190 0.000", "Cu 2.528 -2.923 2.083", "Cu 1.267 -3.651 -2.083", "Cu -1.267 3.651 2.083", "Cu -2.528 2.923 -2.083", "Cu 1.268 0.732 4.158", "Cu -1.268 -0.732 -4.158", "Cu 0.000 -1.465 4.158", "Cu 1.268 -0.732 -4.158"]}, "run_times": ["r²SCAN relaxation of the perfect crystal, in the DFT code (1 atoms): 12 s on 8 vCPUs (AMD EPYC).", "r²SCAN relaxation of a fault, with single points of it and of the perfect crystal, in the DFT code (11 atoms): 221 s on 16 vCPUs (AMD EPYC).", "a search of a guest's sites and forms on the learned potential PET-MAD (132 atoms): 68 s on 16 vCPUs (AMD EPYC).", "r²SCAN runs of the wide cell without a guest, in the DFT code, 2 runs (132 atoms): 39 to 160 s each on 16 vCPUs (AMD EPYC).", "r²SCAN relaxation and single point of a guest at one site, in the DFT code, 5 runs (132 atoms): 569 to 1,130 s each on 16 vCPUs (AMD EPYC).", "PBEsol search for the perfect crystal's volume, in the DFT code (1 atoms): 4 s on 8 vCPUs (AMD EPYC).", "PBEsol single points on r²SCAN's structures, in the DFT code, 3 runs (132 atoms): 236 to 407 s each on 16 vCPUs (AMD EPYC).", "RPBE search for the perfect crystal's volume, in the DFT code (1 atoms): 6 s on 8 vCPUs (AMD EPYC).", "RPBE single points on r²SCAN's structures, in the DFT code, 3 runs (132 atoms): 262 to 535 s each on 16 vCPUs (AMD EPYC)."]}